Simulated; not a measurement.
{"formula": "Na2Mg(SeO4)2·2H2O", "space_group": "P-1", "property": "Seebeck coefficient against doping and temperature", "of": {"carriers": "holes"}, "method": {"name": "Boltzmann equation at a constant relaxation time, on HSE06's bands with spin–orbit coupling, as our own script fitted them to its levels and r²SCAN's", "program": "The DFT code and BoltzTraP2 26.3.1", "known_error": "In our only tests with gaps over 1 eV in r²SCAN, on three oxides and TiCoSb, whose gaps reach 2.2 eV, it fell short of all 14 measured coefficients, typically by a third."}, "notes": ["BoltzTraP2 interpolated the bands from 271 k-points that symmetry leaves distinct, and misses further points near the edges by about 1 meV.", "Each mass is that of one parabolic band with as many holes and the same conductivity or Seebeck coefficient.", "The values without an axis are for grains of all orientations side by side. In so low a symmetry the axes are the conductivity's principal ones, which are found anew at each doping and temperature.", "While one sign of carrier conducts, the coefficient depends on how the relaxation time changes with energy, and not on its length. The second set of values has scattering in proportion to the density of states, which in doped crystals missed measurements by more, nearly always falling short, and sometimes had the wrong sign.", "Doping only moves the Fermi level in the static crystal's bands, which is crude at 10²¹ per cm³. Phonon drag and polarons are left out, and whether the crystal can be so doped or so heated isn't calculated.", "The remaining notes are on the crystal's structure and ground state.", "The gap in r²SCAN is typically 20 to 30% too narrow, by our tests."], "caution": "Some of these results are doubtful; see the notes after them.", "structure": {"cell": {"a": 5.533, "b": 5.918, "c": 7.191, "alpha": 108.45, "beta": 98.67, "gamma": 107.39}, "sites": [["Na", "2i", 0.3405, 0.7171, 0.2521], ["Mg", "1a", 0, 0, 0], ["H", "2i", 0.079, 0.1545, 0.7002], ["H", "2i", 0.1419, 0.1202, 0.3901], ["Se", "2i", 0.3331, 0.6662, 0.7594], ["O", "2i", 0.068, 0.9588, 0.2703], ["O", "2i", 0.0912, 0.6678, 0.8705], ["O", "2i", 0.2846, 0.3643, 0.6274], ["O", "2i", 0.3501, 0.8319, 0.6163], ["O", "2i", 0.3919, 0.2301, 0.058]], "relaxed_in": "r²SCAN", "starting_structure": "a calculated one from the Open Quantum Materials Database"}, "values": {"net_doping_per_cm3": [1e+18, 1e+19, 1e+20, 1e+21], "seebeck_coefficient_microvolt_per_K": {"300 K": [732, 534, 339, 160], "600 K": [830, 631, 433, 239], "900 K": [876, 678, 480, 283]}, "seebeck_coefficient_with_scattering_by_density_of_states_microvolt_per_K": {"300 K": [641, 443, 247, 69], "600 K": [755, 556, 359, 167], "900 K": [819, 620, 422, 228]}, "seebeck_coefficient_by_axis_microvolt_per_K": {"best conducting": {"300 K": [722, 524, 328, 150], "600 K": [819, 621, 423, 229], "900 K": [868, 670, 472, 276]}, "second": {"300 K": [748, 550, 355, 173], "600 K": [834, 635, 437, 240], "900 K": [869, 671, 473, 275]}, "third": {"300 K": [742, 544, 348, 172], "600 K": [853, 655, 457, 265], "900 K": [903, 705, 507, 310]}}, "conductivity_over_relaxation_time_1e18_per_ohm_m_s": {"300 K": [0.0043, 0.043, 0.42, 3.4], "600 K": [0.0021, 0.021, 0.21, 1.9], "900 K": [0.0014, 0.014, 0.14, 1.4]}, "conductivity_over_relaxation_time_by_axis_1e18_per_ohm_m_s": {"best conducting": {"300 K": [0.0074, 0.074, 0.72, 5.7], "600 K": [0.0034, 0.034, 0.33, 3.0], "900 K": [0.0022, 0.022, 0.22, 2.0]}, "second": {"300 K": [0.0033, 0.033, 0.32, 2.8], "600 K": [0.0018, 0.018, 0.18, 1.6], "900 K": [0.0012, 0.012, 0.12, 1.1]}, "third": {"300 K": [0.0022, 0.022, 0.22, 1.8], "600 K": [0.0013, 0.013, 0.13, 1.2], "900 K": [0.00096, 0.0096, 0.095, 0.92]}}, "fermi_level_below_the_valence_band_top_eV": {"300 K": [-0.16, -0.1, -0.04, 0.03], "600 K": [-0.39, -0.28, -0.16, -0.03], "900 K": [-0.65, -0.47, -0.29, -0.11]}, "conductivity_mass_in_electron_masses": {"300 K": [6.5, 6.5, 6.7, 8.2], "600 K": [13, 13, 13, 14], "900 K": [20, 20, 20, 21]}, "seebeck_mass_in_electron_masses": {"300 K": [6.4, 6.4, 6.4, 6.7], "600 K": [6.8, 6.8, 6.8, 6.7], "900 K": [6.5, 6.5, 6.5, 6.4]}, "highest_power_factor_over_relaxation_time_1e10_W_per_m_K2_s": {"300 K": 8.9, "600 K": 11, "900 K": 11}, "doping_at_that_power_factor_per_cm3": {"300 K": 9e+20, "600 K": 1e+21, "900 K": 1e+21}, "seebeck_coefficient_at_that_power_factor_microvolt_per_K": {"300 K": 171, "600 K": 239, "900 K": 283}, "gap_of_these_bands_eV": 5.91}, "ground_state": {"method": "r²SCAN", "program": "dft", "energy_above_hull_meV_per_atom": 0, "magnetic_order": "none"}, "notes_on_the_results": {"notes": ["The holes are so heavy that they may hop rather than move in bands, which the calculation assumes.", "The bands are r²SCAN's, corrected by a fit to HSE06's own levels at 40 k-points. Near the edges the fit misses a point that is left out of it by about 3 meV, on average.", "The bands have a gap of 5.91 eV, against a gap of 4.60 eV in r²SCAN with spin–orbit coupling.", "Within 0.3 eV of their top, the valence bands have maxima at the zone-boundary point k = (0, 0.5, −0.5) (one valley), at the zone-boundary point k = (0, 0, 0.5) (one valley, 0.10 eV lower), at the zone-boundary point k = (0, 0, 0.5) (one valley, 0.16 eV lower), at a point near k = (0.1, −0.11, 0.4) (2 valleys, 0.22 eV lower) and further off at other points. Here k is in the reciprocal axes of the conventional cell. Valleys with a barrier of under 15 meV between them count as one.", "The highest power factor is sought among the dopings of 10¹⁷ to 10²¹ per cm³ that give the coefficient the carriers' own sign, and leave the Fermi level within 0.5 eV of the gap. At 600 and 900 K it is still rising at one of those limits."]}, "run_times": {"this_property": ["r²SCAN+SOC single point with band energies, 7 runs (19 atoms, 48 k-points): from 12 s (bands at 30 k-points) to 39 s (bands at 106 k-points) on 16 vCPUs (AMD EPYC), summing to 2.4 min.", "Gaussian-process model of a hybrid's correction to the bands, 3 runs: 2 to 3 s each on 4 vCPUs (AMD EPYC), summing to 7 s.", "HSE06+SOC single point with band energies, 2 runs (19 atoms, 18 k-points, light settings): 64 s (bands at 12 k-points) and 1.7 min (bands at 18 k-points) on 16 vCPUs (AMD EPYC).", "BoltzTraP2, band interpolation and Boltzmann transport (19 atoms, 11 bands, 271 irreducible k-points): 8 s on 4 vCPUs (AMD EPYC).", "BoltzTraP2, band interpolation and search for valleys (19 atoms, 11 bands, 271 irreducible k-points): 5 s on 4 vCPUs (AMD EPYC).", "Together these used 83 vCPU-minutes."]}}